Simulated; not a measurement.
{"formula": "RbHg2AuCl8", "space_group": "P-1", "property": "relaxed structure and formation energy", "method": {"name": "r²SCAN+rVV10", "program": "dft", "known_error": "On layered crystals in our tests, it missed measured formation enthalpies by 0.08 eV per atom and volumes by 1.9% on average. Its competing phases and elements may have used any of our builds. Put on one zero, their energies agreed within 0.13 meV per atom in nine of ten, but about one magnetic run in fifty ended in another state."}, "notes": ["The values with spin–orbit coupling rest on a further run, with no atom moved. All the others leave it out.", "The hull is built from a list of measured and predicted phases of these elements, in the same method. Most of those were relaxed by a learned potential and then loosely by DFT, which in a few left the potential's cell as it was.", "In our tests the cohesive energies of 22 transition metals missed by 0.4 eV per atom on average, and a compound carries its elements' errors in proportion.", "A label such as Cl1 counts that element's sites, in the structure's order.", "The formation energy is relative to bcc Rb, solid Hg, fcc Au and Cl₂ molecules.", "Our list of phases has no other structure of this formula, so none was compared.", "In our tests on compounds of Rh, Ir, Pd, Pt or Au with oxygen or a halogen, the gap in r²SCAN+rVV10 was typically 30 to 50% narrower than HSE06's, which may itself be too wide."], "structure": {"cell": {"a": 6.462, "b": 6.827, "c": 8.661, "alpha": 82.06, "beta": 82.91, "gamma": 70.1}, "sites": [["Rb", "1a", 0, 0, 0], ["Hg", "2i", 0.4737, 0.4939, 0.7283], ["Au", "1b", 0, 0, 0.5], ["Cl", "2i", 0.0313, 0.7449, 0.3408], ["Cl", "2i", -0.0251, 0.7635, 0.7141], ["Cl", "2i", 0.48, 0.2501, 0.4668], ["Cl", "2i", 0.4244, 0.2741, 0.9495]], "relaxed_in": "r²SCAN+rVV10", "before_relaxation": {"source": "a calculated one from the Alexandria database", "space_group": "P-1", "cell": {"a": 7.063, "b": 7.422, "c": 8.945, "alpha": 78.31, "beta": 86.11, "gamma": 70.53}, "sites": [["Rb", "1a", 0, 0, 0], ["Hg", "2i", 0.4999, 0.4907, 0.7225], ["Au", "1b", 0, 0, 0.5], ["Cl", "2i", 0.0249, 0.7669, 0.3544], ["Cl", "2i", 0.0297, 0.7607, 0.7193], ["Cl", "2i", 0.4632, 0.2649, 0.4752], ["Cl", "2i", 0.4823, 0.2617, 0.9397]]}}, "values": {"formation_energy_eV_per_atom": -0.963, "energy_above_hull_meV_per_atom": 52, "cohesive_energy_eV_per_atom": 2.35, "band_gap_eV": 1.73, "gap_is_direct": false, "least_direct_gap_eV": 1.77, "density_g_per_cm3": 4.53, "volume_Å3_per_atom": 29.55, "magnetic_order": "none", "formation_energy_with_spin_orbit_eV_per_atom": -0.966, "band_gap_with_spin_orbit_eV": 1.75, "least_direct_gap_with_spin_orbit_eV": 1.76, "dimensions_of_bonding": 2, "is_polar": false, "nearest_neighbours_Å": {"Au–Cl": 2.31, "Hg–Cl": 2.32, "Rb–Cl": 3.19}, "neighbours": {"Rb": "8 Cl (4 at 3.19 to 3.21 and 4 at 3.60 to 3.77 Å)", "Hg": "5 Cl (2 at 2.32 to 2.33 and 3 at 2.98 to 3.13 Å, the nearest two 171° apart) [1 more Cl at 3.62 Å]", "Au": "6 Cl (4 at 2.31 and 2 at 3.24 Å) [AuCl₄ square]", "Cl1 and Cl2": "1 Au at 2.31 Å, 1 Hg at 3.08 to 3.13 Å and 1 Rb at 3.19 to 3.21 Å", "Cl3": "2 Hg at 2.33 and 2.98 Å and 1 Au at 3.24 Å", "Cl4": "1 Hg at 2.32 Å and 2 Rb at 3.60 and 3.77 Å"}, "shortest_distances_of_other_pairs_Å": {"Hg–Hg": 3.92}, "lowest_mixture_of_other_formulas": [{"formula": "HgCl2", "space_group": "Pnma", "share_of_atoms": 0.5, "formation_energy_eV_per_atom": -0.845, "structure_is_from": "the Materials Project"}, {"formula": "RbAuCl4", "space_group": "C2/c", "share_of_atoms": 0.5, "formation_energy_eV_per_atom": -1.184, "structure_is_from": "the Materials Project"}], "energy_above_that_mixture_meV_per_atom": 52}, "notes_on_the_results": {"notes": ["DFT reaches this structure both by itself and after a learned potential has taken the relaxation's first steps. No distortion of lower symmetry was looked for, except any that an order of spins or orbitals brings, so the crystal may be unstable against one.", "Through its 5 Cl, Hg shares edges with 1 Hg and 2 Au. Through its 6 Cl, Au shares edges with 4 Hg. That count leaves out Rb.", "The strongest bonds, judged by their lengths, form layers, and the shortest contact between those is Hg–Cl at 2.98 Å.", "No moments survive from a start with parallel spins.", "The band gap is indirect, from Γ to the zone-boundary point k = (0, 0.5, 0.5). The least direct gap lies at the zone-boundary point k = (0.5, 0.5, 0). Here k is in the reciprocal axes of the conventional cell."]}, "run_times": {"relaxation_and_ground_state": ["The learned potential PET-MAD, first guess at the structure, which DFT may not use (12 atoms): 12 s on 4 vCPUs (Intel Xeon).", "r²SCAN+rVV10 single point, 2 runs (12 atoms, spin-polarised): 4 s (32 k-points) and 10 s (24 k-points) on 16 vCPUs.", "r²SCAN+rVV10 single point (12 atoms, 18 k-points): 12 s on 4 vCPUs (Intel Xeon).", "r²SCAN+rVV10 relaxation, 4 runs (12 atoms): from 7 s (18 k-points, 2 steps) to 21 s (120 k-points, 2 steps) on 16 vCPUs (Intel Xeon), summing to 63 s.", "r²SCAN+rVV10 single point with band energies, 2 runs (12 atoms, 32 k-points): 6 s (bands at 37 k-points) and 14 s (bands at 117 k-points) on 16 vCPUs (Intel Xeon).", "r²SCAN+rVV10+SOC single point with band energies (12 atoms, 18 k-points, bands at 11 k-points): 25 s on 16 vCPUs (Intel Xeon).", "Together these used 34 vCPU-minutes."]}}